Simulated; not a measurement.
{"formula": "K4ZnAs2", "space_group": "R-3m", "property": "lattice thermal conductivity", "of": {"temperature_K": 600}, "method": {"name": "the phonons' Boltzmann equation with three-phonon, four-phonon and isotope scattering, and wave-like tunnelling between branches, on forces from r²SCAN+rVV10", "program": "The DFT code, phono3py 4.13 and FourPhonon 1.3, with our own scripts for the force constants", "known_error": "In our tests near 300 K, some in PBEsol, crystals that were too anharmonic for this method or had imaginary modes came out at 0.3 to 4 times the measured value."}, "notes": ["An element's sites are numbered in the order in which the structure lists them.", "Wavevectors q are in the reciprocal axes of the conventional cell.", "The remaining notes are on the crystal's structure and ground state.", "The gap in r²SCAN+rVV10 is typically 20 to 30% too narrow, by our tests."], "caution": "Some of these results are doubtful; see the notes after them.", "structure": {"cell": {"a": 5.69, "c": 26.706}, "sites": [["K", "6c", 0, 0, 0.2085], ["K", "6c", 0, 0, 0.3829], ["Zn", "3a", 0, 0, 0], ["As", "6c", 0, 0, 0.0854]], "relaxed_in": "r²SCAN+rVV10", "starting_structure": "a measured one from the Crystallography Open Database"}, "values": {"conductivity_W_per_m_K": null}, "ground_state": {"method": "r²SCAN+rVV10", "program": "dft", "energy_above_hull_meV_per_atom": 0, "magnetic_order": "none"}, "notes_on_the_results": {"notes": ["The conductivity isn't settled, since in displacements as large as thermal motion's at 600 K the cubic forces are 37.7% of the harmonic ones, and we trust force constants of the lattice at rest only up to 30%. The fitted force constants give no imaginary phonon.", "Its phonons' widths are on average 8.3% of their frequencies, where we trust this perturbation theory only up to 8%. The solution itself came to 0.69 W/(m K), as a mean over directions. That and the figures below may be far off, and count as no values. In our tests, crystals that were too anharmonic mostly came out at 0.4 to 0.9 times their measured conductivities, but CuI at 4 times. The force constants were fitted to the forces in 114 randomly displaced supercells, with Born charges found by perturbation theory with r²SCAN.", "By direction, the solution came to 0.73 W/(m K) in the plane of a and b, and 0.63 along c.", "The heat capacity is 1.15 MJ/(m³ K). In displacements as large as classical thermal motion's, the cubic forces are 38% of the harmonic ones. The strongest bonds set that figure, which says little of a loosely held atom. Over all the modes, most of which carry little heat, the phonons' widths are on average 8.3% of their frequencies. Four-phonon collisions make 19% of the scattering of those that carry the heat.", "Half of the heat is carried by phonons below 34 cm⁻¹, and nine tenths below 77, in a spectrum that reaches 346 and whose widest gap runs from 222 to 330. Half is carried by free paths of over 6.7 nm, in modes that hold 1.6% of the heat capacity. Half is carried by phonons that are faster than 1.9 km/s, and half by those that live longer than 3.2 ps. These medians follow whichever modes still carry the heat, so more scattering can raise them.", "By frequency, 25% of the heat is carried below 20 cm⁻¹, and from there, in steps of 10 cm⁻¹, the shares are 18, 18, 13, 7, 5, 5, 2 and 2%, with 5% above 100. By branch, counted from the lowest at each wavevector, the first 6 carry 26, 24, 19, 9, 6 and 6%, and the other 15 together 10%.", "These are the 8 modes with the largest shares of the heat on this mesh of 1,521 wavevectors, each with its number of equivalent wavevectors, its frequency, speed and lifetime, and their joint share: branch 3 at q = (1/13, 0, 0), ×6, 19 cm⁻¹, 3.5 km/s, 16 ps, 4.6%; branch 2 at q = (1/13, 0, 0), ×6, 11 cm⁻¹, 2.0 km/s, 34 ps, 3.3%; branch 3 at q = (0, 1/13, 1/3), ×6, 22 cm⁻¹, 3.2 km/s, 11 ps, 2.2%; branch 2 at q = (1/13, 1/13, 1/3), ×12, 20 cm⁻¹, 2.7 km/s, 9.5 ps, 2.1%; branch 1 at q = (1/13, 0, 1/3), ×6, 12 cm⁻¹, 1.9 km/s, 26 ps, 1.8%; branch 3 at q = (0, 0, 1/3), ×2, 18 cm⁻¹, 4.1 km/s, 16 ps, 1.7%; branch 3 at q = (1/13, 0, 1/3), ×6, 22 cm⁻¹, 3.2 km/s, 8.2 ps, 1.6%; branch 2 at q = (1/13, 0, 1/3), ×6, 16 cm⁻¹, 2.4 km/s, 15 ps, 1.6%. The modes nearest Γ also stand for the longer waves that the mesh misses, so their shares, and those of the lowest frequencies, depend on the mesh. The four-phonon rates are sampled at random, so the lifetime and share of a mode that is scattered mostly that way can be far off.", "It would be 21% higher without four-phonon scattering, the same with one isotope of each element, and 1% lower by relaxation times, which treat every collision as resisting the flow. Tunnelling between modes gives 21% of it, or 0.15 W/(m K), which is left out of the shares of the heat above. Our own correction for the longest sound waves, which phono3py's mesh samples poorly, gives 8% of the conductivity. In grains of 100 nm, whose walls scatter every phonon, it is 0.62 W/(m K), or 90% as much. That includes 0.15 W/(m K) of tunnelling, which was calculated again with the walls' scattering added to the modes' widths. Of the heat in those grains, tunnelling aside, half is carried below 37 cm⁻¹ and nine tenths below 80, and the lowest three branches carry 66%. With tunnelling, the conductivity within such a grain is 0.65 W/(m K) along a, 0.65 along b and 0.55 along c. Tunnelling isn't calculated again for the mean values without four-phonon scattering and with one isotope of each element, but is held at 0.15 W/(m K).", "By the fitted force constants, the lowest optical mode at Γ is 38 cm⁻¹, moving the atoms mostly perpendicular to c, with 67% of its kinetic energy on As and 33% on K (17% on K1 and 16% on K2); and the lowest mode of the waves that double the cell, at q = (0, 0, 3/2), is 20 cm⁻¹, moving the atoms mostly perpendicular to c, with 58% of its kinetic energy on As and 42% on K (28% on K1 and 14% on K2). Under 40 cm⁻¹ the fit can be off by tens of cm⁻¹, and can hide a weak instability. A mode can be low because its atoms are heavy, so these shares needn't show which atom is held most loosely.", "At 600 K its phonons are strongly damped. Heat then also shifts their frequencies, which is left out, and can change the value by a third or more.", "A separate calculation of its harmonic spectrum, by frozen waves, found no imaginary mode at its own wavevectors."]}, "run_times": {"this_property": ["Drawing of randomly displaced supercells: 1 s on 4 vCPUs (AMD EPYC).", "r²SCAN+rVV10 single point, 84 runs: from 7 s to 15 s (both of those: 35 atoms, 2×2×2 k-mesh) on 16 vCPUs (AMD EPYC), summing to 14 min.", "r²SCAN+rVV10 single point, 34 runs: from 14 s (21 atoms, 2×2×2 k-mesh) to 30 s (28 atoms, 6 k-points) on 4 vCPUs (AMD EPYC), summing to 12 min.", "r²SCAN DFPT permittivity and Born charges with their ground state (7 atoms, 108 k-points, further k-points of its own for the field's response): 25 s on 16 vCPUs (AMD EPYC).", "phono3py and FourPhonon, phonon Boltzmann transport with three-phonon scattering and randomly sampled four-phonon processes, after a fit of force constants to given forces (7 atoms, 1,521 three-phonon q-points): 4.4 min on 16 vCPUs (AMD EPYC).", "Together these used 5.9 vCPU-hours."]}}